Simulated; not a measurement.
{"formula": "C4H4N6", "space_group": "Fdd2", "property": "spin–orbit splittings at the band edges", "method": {"name": "r²SCAN with spin–orbit coupling", "program": "dft", "known_error": "In our tests on 11 semiconductors with no atom heavier than tellurium, r²SCAN's split-off energies were typically 5% under the measured ones (in Carrier and Wei, arXiv:cond-mat/0403409), while its gaps are usually too narrow, and its spin splittings have had only one test against measurement (Sakano et al., arXiv:1205.3005)."}, "notes": ["The bands, and so the gap, were made self-consistent with spin–orbit coupling, with no atom moved.", "Coordinates of k are in the reciprocal axes of the conventional cell.", "The remaining notes are on the crystal's structure and ground state.", "In a crystal of molecules, the gap in r²SCAN+rVV10 was typically 35 to 45% narrower than by G₀W₀ in our tests."], "structure": {"cell": {"a": 13.365, "b": 16.91, "c": 5.045}, "sites": [["C", "16b", 0.0142, 0.1631, 0], ["C", "16b", 0.043, 0.09, 0.9106], ["H", "16b", 0.032, 0.2208, 0.922], ["H", "16b", 0.0892, 0.0698, 0.7487], ["N", "16b", 0.0024, 0.4598, 0.5824], ["N", "16b", 0.0452, 0.3468, 0.7167], ["N", "16b", 0.0563, 0.4214, 0.7689]], "relaxed_in": "r²SCAN+rVV10", "starting_structure": "a measured one from the Crystallography Open Database"}, "values": {"r²SCAN_gap_without_the_coupling_eV": 4.7, "r²SCAN_gap_with_the_coupling_eV": 4.7, "valence_top_at": "near k = (0.01, 0.05, 0.41)", "conduction_bottom_at": "near k = (0.01, 0.05, 0.41)", "valence_spin_splitting_meV": 0, "conduction_spin_splitting_meV": 0}, "ground_state": {"method": "r²SCAN+rVV10", "program": "dft", "energy_above_hull_meV_per_atom": 451, "magnetic_order": "none"}, "notes_on_the_results": {"notes": ["Without the coupling, neither edge is a threefold level that lies clear of the other bands, so no split-off energy is given.", "Spins at the valence edge: the band's two branches lie within 1 meV of each other. The edge is a valley away from the k-points at which time reversal makes them meet, so it has no linear coefficient.", "Spins at the conduction edge: the band's two branches lie within 1 meV of each other. The edge is a valley away from the k-points at which time reversal makes them meet, so it has no linear coefficient.", "The remaining notes are on the crystal's structure and ground state.", "Another structure of this formula, a measured one (COD 4301453) in space group Pnma, made of separate C₄N₅ and NH₄ groups, lies 163 meV per atom below the crystal."]}, "run_times": {"this_property": ["r²SCAN single point (28 atoms, 45 k-points): 7 s on 4 vCPUs (AMD EPYC 9R45).", "r²SCAN single point (28 atoms, 160 k-points): 10 s on 16 vCPUs (AMD EPYC).", "r²SCAN single point with band energies, 3 runs (28 atoms, 45 k-points): from 6 s (bands at 24 k-points) to 11 s (bands at 45 k-points) on 16 vCPUs (AMD EPYC), summing to 26 s.", "r²SCAN+SOC single point with band energies (28 atoms, 45 k-points, with a search for the band edges over many further k-points): 26 s on 16 vCPUs (AMD EPYC).", "Together these used 17 vCPU-minutes."]}}